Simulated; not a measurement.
{"formula": "CeNi2Sn2", "space_group": "I4/mmm", "property": "Bader charges", "method": {"name": "r²SCAN, with Bader's analysis of the density", "program": "our DFT code", "known_error": "In our tests on over 100 crystals, our DFT code's and VASP's mean charges of an element differed by 0.01 e in the median, and by about 0.3 e at most, in perchlorates, where our DFT code's match a calculation with all the electrons."}, "notes": ["A Bader charge is not an oxidation state: in a salt it's usually smaller, and in an alloy it also counts how the atoms share the space.", "Our own script averages the atoms' charges, and gives any maximum of the density on a bond between two like atoms of a non-metal or metalloid to those atoms.", "Electrons between the atoms, as in an electride, count as an atom's unless the density has a maximum there.", "The values leave out spin–orbit coupling.", "The remaining notes are on the crystal's structure and ground state.", "A real form can lie above another if it is made at high pressure or temperature. DFT can also misrank two forms, as r²SCAN puts rutile above anatase, and hcp Co above bcc.", "r²SCAN leaves the 4f electron of trivalent Ce at the Fermi level, which can make an insulator a metal. A partly filled 4f shell has several states in r²SCAN, and a calculation can end in one that is up to 0.1 eV per atom above the lowest.", "r²SCAN can give a metal moments that are too large, or that the real one lacks, and can choose the wrong order."], "caution": "The crystal's structure or ground state is in some doubt; see the notes after the results.", "values": {"mean_charges_e": {"Ce": 1.53, "Ni": -0.49, "Sn": -0.27}, "mean_basin_volumes_Å3": {"Ce": 22.4, "Ni": 16.2, "Sn": 23.6}}, "structure": {"cell": {"a": 4.441, "c": 10.359}, "sites": [["Ce", "2a", 0, 0, 0], ["Ni", "4d", 0, 0.5, 0.25], ["Sn", "4e", 0, 0, 0.3613]], "relaxed_in": "r²SCAN", "starting_structure": "a calculated one from the Materials Project"}, "ground_state": {"method": "r²SCAN", "program": "our DFT code", "energy_above_hull_meV_per_atom": 64, "magnetic_order": "antiferromagnetic"}, "notes_on_the_results": {"notes": ["The remaining notes are on the crystal's structure and ground state.", "The crystal lies 64 meV per atom above another structure of this formula, one from OQMD in space group P2_1/m."]}, "run_times": {"this_property": ["Our DFT code, r²SCAN single point with Bader charges (10 atoms, 432 k-points, spin-polarised): 20 s on 16 vCPUs (AMD EPYC)."]}}